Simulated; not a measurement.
{"formula": "Sr2IrCuIn4", "space_group": "Amm2", "property": "relaxed structure and formation energy", "method": {"name": "r²SCAN", "program": "dft", "known_error": "On alloys and other crystals with few anions or none in our tests, it missed measured formation enthalpies by 0.05 eV per atom and volumes by 1.5% on average. Its competing phases and elements may have used any of our builds. Put on one zero, their energies agreed within 0.13 meV per atom in nine of ten, but about one magnetic run in fifty ended in another state."}, "notes": ["A learned potential took the relaxation's first steps, and DFT finished it. No distortion of lower symmetry was looked for, except any that an order of spins or orbitals brings, so the crystal may be unstable against one.", "The values with spin–orbit coupling rest on a further run, with no atom moved. All the others leave it out.", "The hull is built from a list of measured and predicted phases of these elements, in the same method. Most of those were relaxed by a learned potential and then loosely by DFT, which in a few left the potential's cell as it was.", "In our tests the cohesive energies of 22 transition metals missed by 0.4 eV per atom on average, and a compound carries its elements' errors in proportion.", "The states at the Fermi level are averaged over about 0.1 eV.", "A label such as Sr1 counts that element's sites, in the structure's order.", "The formation energy is relative to fcc Sr (ferromagnetic in r²SCAN, unlike the real metal; the moments lower that metal by about 8 meV per Sr atom), fcc Ir, fcc Cu and tetragonal In.", "Our list of phases has no other structure of this formula, so none was compared."], "structure": {"cell": {"a": 7.803, "b": 4.443, "c": 11.204}, "sites": [["Sr", "2a", 0, 0, 0], ["Sr", "2b", 0.5, 0, 0.1142], ["Ir", "2a", 0, 0, 0.2769], ["Cu", "2b", 0.5, 0, 0.8349], ["In", "4c", 0.1969, 0, 0.7162], ["In", "4c", 0.3064, 0, 0.4017]], "relaxed_in": "r²SCAN", "before_relaxation": {"source": "a calculated one from the Open Quantum Materials Database", "space_group": "Amm2", "cell": {"a": 7.926, "b": 4.474, "c": 11.205}, "sites": [["Sr", "2a", 0, 0, 0], ["Sr", "2b", 0.5, 0, 0.117], ["Ir", "2a", 0, 0, 0.2792], ["Cu", "2b", 0.5, 0, 0.8353], ["In", "4c", 0.1964, 0, 0.7149], ["In", "4c", 0.3048, 0, 0.4063]]}}, "values": {"formation_energy_eV_per_atom": -0.457, "energy_above_hull_meV_per_atom": 38, "cohesive_energy_eV_per_atom": 3.48, "band_gap_eV": 0.0, "states_at_fermi_level_per_eV_per_atom": 0.45, "unenhanced_sommerfeld_coefficient_mJ_per_K2_per_mol_of_atoms": 1.06, "density_g_per_cm3": 7.61, "volume_Å3_per_atom": 24.27, "magnetic_order": "none", "formation_energy_with_spin_orbit_eV_per_atom": -0.454, "band_gap_with_spin_orbit_eV": 0.0, "states_at_fermi_level_with_spin_orbit_per_eV_per_atom": 0.47, "dimensions_of_bonding": 3, "is_polar": true, "nearest_neighbours_Å": {"Cu–In": 2.71, "Ir–In": 2.77, "Sr–Ir": 3.1, "Sr–Cu": 3.13}, "neighbours": {"Sr1": "3 Ir (1 at 3.10 and 2 at 3.34 Å) and 10 In (4 at 3.44, 2 at 3.53 and 4 at 3.63 Å)", "Sr2": "3 Cu (1 at 3.13 and 2 at 3.32 Å) and 10 In (4 at 3.44, 2 at 3.56 and 4 at 3.59 Å)", "Ir": "6 In (2 at 2.77 and 4 at 2.79 Å) and 3 Sr (1 at 3.10 and 2 at 3.34 Å)", "Cu": "6 In (2 at 2.71 and 4 at 2.79 Å) and 3 Sr (1 at 3.13 and 2 at 3.32 Å)", "In1": "1 Cu at 2.71 Å, 2 Ir at 2.79 Å, 3 In (1 at 3.07 and 2 at 3.16 Å) and 5 Sr (2 at 3.44, 1 at 3.53 and 2 at 3.63 Å) [1 more In at 3.63 Å]", "In2": "1 Ir at 2.77 Å, 2 Cu at 2.79 Å, 3 In (1 at 3.02 and 2 at 3.16 Å) and 5 Sr (2 at 3.44, 1 at 3.56 and 2 at 3.59 Å)"}, "lowest_mixture_of_other_formulas": [{"formula": "SrIrIn2", "space_group": "Cmcm", "share_of_atoms": 0.5, "formation_energy_eV_per_atom": -0.525, "structure_is_from": "the Materials Project"}, {"formula": "SrIn2", "space_group": "P6_3/mmc", "share_of_atoms": 0.375, "formation_energy_eV_per_atom": -0.621, "structure_is_from": "the Materials Project"}, {"formula": "Cu", "share_of_atoms": 0.125}], "energy_above_that_mixture_meV_per_atom": 38}, "notes_on_the_results": {"notes": ["No lower state came from starting with parallel or opposed spins."]}, "run_times": {"relaxation_and_ground_state": ["The learned potential PET-MAD, first guess at the structure, which DFT may not use (8 atoms): 19 s on 4 vCPUs (AMD EPYC).", "r²SCAN single point, 5 runs (8 atoms): from 13 s (192 k-points, light settings) to 39 s (540 k-points) on 4 vCPUs (AMD EPYC), summing to 2.0 min.", "r²SCAN single point, 4 runs (16 atoms, 96 k-points, spin-polarised, light settings): 19 to 23 s each on 16 vCPUs (AMD EPYC), summing to 83 s.", "r²SCAN relaxation (8 atoms, 240 k-points, 5 steps): 18 s on 16 vCPUs (AMD EPYC).", "r²SCAN single point with band energies (8 atoms, 240 k-points, bands at 217 k-points): 22 s on 16 vCPUs (AMD EPYC).", "r²SCAN single point with density of states (8 atoms, 108 k-points, 864-point k-mesh for the density of states): 17 s on 16 vCPUs (AMD EPYC).", "r²SCAN+SOC single point with density of states (8 atoms, 108 k-points, 864-point k-mesh for the density of states): 42 s on 16 vCPUs (AMD EPYC).", "Together these used 58 vCPU-minutes."]}}